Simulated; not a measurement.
{"property": "capture of carriers at a defect's level", "host": "α-quartz SiO₂", "formula": "SiO2", "space_group": "P3_221", "defect": "S on a site of O next to a vacancy of O", "symbol": "S_O–v_O", "level": "(+1/0)", "method": "Every value is calculated by DFT, and not measured, in our plane-wave PAW DFT code. Each is under its method's name: the screened hybrid HSE06; DD-r²SCAN, which is r²SCAN with a share of 1/ε∞ = 0.417 of unscreened exact exchange; the middle-range hybrid HISS; or plain r²SCAN, whose gap is too narrow. The cell has 144 sites, on r²SCAN's lattice, with one mean-value k-point and smooth cutoffs centred on 510 eV (HSE06 and HISS) and 540 eV (DD-r²SCAN and r²SCAN). Each charge's start came from a search of many sites, shapes and spins in r²SCAN and HSE06, on an earlier build. HSE06 relaxed those starts. To find two states that a downhill path joins, one charge's structure is then given the other charge and relaxed. Each method relaxed both states at those spins, and followed each along the line through the minima, with closed shells kept unpolarised. Lower electronic states were searched for at both minima's structures, and not at the other points. The points take a looser SCF tolerance than the default, which moved a test's energy by under 0.2 meV. Where the carrier leaves its orbital on the defect, the difference of the two curves is extended as a straight line. Levels have Kumagai and Oba's correction (Phys. Rev. B 89, 195205), and count from that method's own band edges. The ions beyond the cell are added, as a second vibration that a point charge displaces, to the relaxation energies, Huang–Rhys factors, light, barriers and cross-sections. Cross-sections follow Alkauskas, Yan and Van de Walle (Phys. Rev. B 90, 075202), on each method's anharmonic curves. All take HSE06's electron–phonon coupling with the bands within 26 meV of the edge, uncorrected for the cell's charge, and a point charge's Sommerfeld factor at HSE06's harmonic mean mass. That analysis is by our own code. There is no spin–orbit coupling, dispersion term, vibrational entropy or narrowing of the gap by vibrations.", "lab_check": {"result": "This kind missed most of the marks that were set before it was compared with measurements. Only its levels passed. The figures are HSE06's, mostly for Si, Ge and GaN, and no gate oxide or silicon nitride was checked.", "levels": "Passed in HSE06 and DD-r²SCAN, and missed in the other two. 55 of 57 were found, and missed by 0.13 eV on average (10% of the gap), and by up to 0.67. DD-r²SCAN's missed by 0.13, HISS's by 0.18 and r²SCAN's by 0.28. Differences within a host missed by 0.14 eV, which is 90% of their mean size, though those over 0.2 eV had the right sign in 93% of pairs. The only three in oxides (Ga₂O₃ and ZnO) were all about 0.4 eV too shallow (34 to 71% of their depth). HSE06's gaps of GaN and AlN are 8% too narrow, and the other hybrids' 5 to 16% too wide. Oxides' gaps may be further off.", "relaxation_energies": "Missed. 20 were too large by 0.17 eV on average (53% of the measured mean), as an offset and not a factor, and the other hybrids' were larger still. In GaN about 0.07 eV of that comes from how the measured ones are defined. Changes within a host were good to 28%, and those over 0.1 eV had the right sign in 96% of pairs. Ten phonon energies were 37% too low, largely as they leave out the ions beyond the cell.", "light": "Missed. All 16 energies were too low, by 0.45 eV on average (17%; DD-r²SCAN's missed by 12% and HISS's by 11%) and by up to 1.3 in ZnO, though changes over 0.2 eV within a host all had the right sign. Ten widths in GaN were within 11% on average, but their order was unreliable.", "cross_sections": "Missed badly. 30 of 44 got a value. The 16 that release under three times their relaxation energy were off by a median factor of 10, and by up to 10⁵. The other 14 were off by a median factor of about 6,000, and by up to 10¹⁰ or more, nearly all too low, as were all 7 at attractive centres.", "barriers": "Missed. The cross-sections' own had a value for only 11, which missed by 0.02 eV on average, or as much as their size. Of the 16 classical barriers on the curves, 8 were under 0.1 eV, and the rest were 0.12 to 2.3 eV. So a high barrier or a small cross-section here doesn't show that the real capture is slow."}, "known_error": "A random sample, of 69 levels of 25 defects, was repeated in HSE06 in a cell about twice as large, at one k-point. In gaps over 2 eV the levels moved by 0.3% of the gap on average, the relaxation energies by 1.5% of their mean and the barriers by 5% of theirs. In narrower gaps those were 1.3%, 7% and 27%, the last mostly in a few cases. Cross-sections typically moved under twofold, but at worst by over 10⁵ (in Ge). By the later, fuller set of those repeats, about one in nine distances between the minima, and one in seven Huang–Rhys factors, moved by 10% or more. Searching 26 crossings in all coordinates changed their barriers by about 20% of their mean, and lowered 5 by over 0.1 eV. In a small cell, VASP's HSE06 repeated 172 sums of the two relaxation energies to 0.3% of their mean in the wider gaps, and to 0.5% in the narrower. In one more it ended in another electronic state, and was 55% higher. A barrier that rests on an extended curve is rough. Searching 61 defects again, with three times the random moves, found a lower state at 7 of their 183 stable charges (4%).", "definitions": "Q is the mass-weighted distance along the straight line from the higher charge's minimum (x = 0) to the lower's (x = 1). A charge's relaxation energy is its energy at the other's structure above its own minimum. Its phonon energy is from the cell's curvature along Q about that minimum, and its Huang–Rhys factor counts the phonons in its relaxation. A barrier on the curves is the least classical energy at which the two states meet, with the carrier at its band's edge. Tunnelling or a crossing off the line can make a real activation energy far lower, and a repulsive centre's field adds to it. Marcus's is (released − λ)²/4λ, for the mean relaxation energy λ, where the two are within twofold. A capture is inverted if it releases more than the final charge's relaxation energy. Light's energies are vertical ones, between the level and that band's edge. They're given where they lie in the gap and both charges keep the carrier on the defect, and don't show that it glows. A width is at half height, for a Gaussian. It takes one vibration along the line for all those in the cell, and so is narrower than they would give wherever soft and stiff ones both take part. A cross-section is for direct capture by many phonons alone, into one final structure, and is the coefficient over √(3kT/m), with the density-of-states mass. It leaves out capture through excited or hydrogen-like states, other vibrations, Auger capture and light, so a real one can be far larger. The carrier is taken to be in its band, though many oxides trap holes by themselves. A host's atom between the sites, with an empty site beside it, has sometimes just swung aside by about 1 Å, with its bonds whole. A small v is a vacancy.", "notes_with_values_in_HSE06_unless_they_name_another_method": ["Some of these results are doubtful; see the notes after them."], "band_gap_eV": {"HSE06": 7.82, "DD-r²SCAN": 10.58, "HISS": 8.97, "r²SCAN": 6.61}, "level_above_valence_band_eV": {"HSE06": 1.65, "DD-r²SCAN": 3.3, "HISS": 2.3, "r²SCAN": 0.88}, "distance_between_the_minima_u½Å": {"HSE06": 1.9, "DD-r²SCAN": 1.93, "HISS": 1.92, "r²SCAN": 1.82}, "longest_move_of_an_atom_Å": {"HSE06": 0.13, "DD-r²SCAN": 0.13, "HISS": 0.13, "r²SCAN": 0.12}, "part_of_each_relaxation_energy_from_ions_beyond_the_cell_eV": 0.33, "states": [{"charge": 1, "net_spin_μB": 1, "structure_in_HSE06": "One S lies 0.72 Å from a 2-fold site of O, with 2 Si at 2.20 to 2.22 Å. A 2-fold site of O is empty, 2.36 Å from the S. Of the host's other atoms, these have drawn together: Si–Si from 3.06 to 2.40 Å.", "relaxation_energy_eV": {"HSE06": 1.0, "DD-r²SCAN": 1.13, "HISS": 1.11, "r²SCAN": 0.84}, "phonon_energy_meV": {"HSE06": 39, "DD-r²SCAN": 41, "HISS": 41, "r²SCAN": 37}, "Huang_Rhys_factor": {"HSE06": 20.0, "DD-r²SCAN": 22.0, "HISS": 22.0, "r²SCAN": 16.0}}, {"charge": 0, "net_spin_μB": 0, "structure_in_HSE06": "One S lies 0.71 Å from a 2-fold site of O, with 2 Si at 2.09 to 2.10 Å. A 2-fold site of O is empty, 2.36 Å from the S. Of the host's other atoms, these have drawn together: Si–Si from 3.06 to 2.40 Å.", "relaxation_energy_eV": {"HSE06": 1.09, "DD-r²SCAN": 1.18, "HISS": 1.16, "r²SCAN": 1.01}, "phonon_energy_meV": {"HSE06": 44, "DD-r²SCAN": 46, "HISS": 45, "r²SCAN": 43}, "Huang_Rhys_factor": {"HSE06": 20.0, "DD-r²SCAN": 21.0, "HISS": 21.0, "r²SCAN": 18.0}}], "electron_capture": {"reaction": "S_O–v_O(+1) + e⁻ → S_O–v_O(0)", "centre": "attractive", "energy_released_eV": {"HSE06": 6.18, "DD-r²SCAN": 7.28, "HISS": 6.67, "r²SCAN": 5.73}, "barrier_on_the_curves_eV": {"HSE06": "over 2.5", "DD-r²SCAN": "over 2.5", "HISS": "over 2.5", "r²SCAN": "over 2.5"}, "Marcus's_barrier_eV": {"HSE06": "over 2.5", "DD-r²SCAN": "over 2.5", "HISS": "over 2.5", "r²SCAN": "over 2.5"}, "emitted_light_eV": {"HSE06": 5.08, "DD-r²SCAN": 6.1, "HISS": 5.51, "r²SCAN": 4.72}, "its_width_at_0_K_eV": {"HSE06": 0.64, "DD-r²SCAN": 0.65, "HISS": 0.65, "r²SCAN": 0.62}, "absorbed_light_that_frees_the_carrier_eV": {"HSE06": 7.18, "DD-r²SCAN": 8.41, "HISS": 7.78, "r²SCAN": 6.57}, "doubts_on_the_cross_section": "In HSE06 the capture releases over three times its relaxation energy, where one vibration gives far too little, and other routes usually take over. An attractive centre often captures much faster through its hydrogen-like states.", "direct_multiphonon_cross_section_at_300_K_cm²": {"HSE06": "under 1e-24", "DD-r²SCAN": "under 1e-24", "HISS": "under 1e-24", "r²SCAN": "under 1e-24"}, "in_HSE06": {"coupling_eV_per_u½Å": 0.0085, "coupling_taken_at": "S_O–v_O(0)", "Sommerfeld_factor_at_300_K": 25.0}}, "hole_capture": {"reaction": "S_O–v_O(0) + h⁺ → S_O–v_O(+1)", "centre": "neutral", "energy_released_eV": {"HSE06": 1.65, "DD-r²SCAN": 3.3, "HISS": 2.3, "r²SCAN": 0.88}, "barrier_rests_on_an_extended_curve_in": "DD-r²SCAN and HISS", "barrier_on_the_curves_eV": {"r²SCAN": 0.0}, "Marcus's_barrier_eV": {"HSE06": 0.09, "DD-r²SCAN": 1.0, "HISS": 0.3, "r²SCAN": 0.0}, "emitted_light_eV": {"HSE06": 0.64, "DD-r²SCAN": 2.17, "HISS": 1.19}, "its_width_at_0_K_eV": {"DD-r²SCAN": 0.64, "HISS": 0.64}, "absorbed_light_that_frees_the_carrier_eV": {"HSE06": 2.74, "DD-r²SCAN": 4.48, "HISS": 3.46, "r²SCAN": 1.88}, "doubts_on_the_cross_section": "With the coupling at S_O–v_O(0) instead, HSE06 gives 7.8e-18 cm².", "direct_multiphonon_cross_section_at_300_K_cm²": {"HSE06": 6.5e-16, "DD-r²SCAN": 2.3e-22, "HISS": 1.4e-17, "r²SCAN": 6.7e-15}, "its_range_among_the_hybrids_in_decades": 6.5, "in_HSE06": {"coupling_eV_per_u½Å": 0.02, "coupling_taken_at": "S_O–v_O(+1)", "Sommerfeld_factor_at_300_K": 1.0, "coefficient_at_300_K_cm³_per_s": 3.7e-09, "cross_section_cm²": {"150 K": 7.4e-16, "450 K": 7e-16}, "its_activation_energy_near_300_K_eV": 0.0}}, "agreement_between_methods": {"the_level_lies": {"in the gap's lower half": "HSE06, DD-r²SCAN, HISS and r²SCAN"}, "the_lower_barrier_on_the_curves_is": {"the hole's": "HSE06, DD-r²SCAN, HISS and r²SCAN"}, "the_electron's_capture_is": {"inverted": "HSE06, DD-r²SCAN, HISS and r²SCAN"}, "the_hole's_capture_is": {"inverted": "HSE06, DD-r²SCAN, HISS and r²SCAN"}, "range_of_λ_among_the_hybrids_as_percent_of_its_mean": 10}, "atoms_in_HSE06": {"orbital_that_takes_the_carrier": "By Löwdin's projections at x = 0.5 and one k-point, which can make like atoms differ, it has 78% on S1 (mostly p), and 0% on the half of the atoms that is furthest from the defect.", "bonds_and_near_distances_that_change_most_Å_from_+1_to_0": ["Si1–S1 2.224 → 2.093", "Si3–S1 2.205 → 2.102", "Si3–O3 1.589 → 1.615", "O4–Si3 1.593 → 1.617", "Si3–O5 1.583 → 1.607", "Si4–O1 1.630 → 1.607"], "shortest_distances_between_a_vacancy's_neighbours_Å": ["Si–Si 2.40 → 2.40 (3.06 in the perfect crystal)"], "columns": "atom | place at x = 0, in Å from the defect's middle | move to x = 1, in Å | moments at x = 0 and 1, in μB | Bader charges likewise", "nearest_atoms": ["S1 | 1.02 0.22 -0.56 | -0.02 0.00 0.00 | 0.78 0.00 | -0.75 -1.44", "Si1 | -0.89 1.03 0.25 | 0.12 0.01 -0.05 | 0.03 0.00 | 2.09 2.40", "Si2 | -1.90 -0.64 1.63 | 0.07 0.05 -0.05 | 0.00 0.00 | 2.87 2.55", "Si3 | 2.10 1.45 -2.03 | -0.06 -0.05 0.08 | 0.02 0.00 | 3.25 3.23", "O1 | -1.60 1.53 -1.10 | -0.02 0.07 0.03 | 0.01 0.00 | -1.66 -1.68", "O2 | 0.92 -2.61 -1.16 | 0.01 -0.11 -0.04 | 0.02 0.00 | -1.67 -1.68", "O4 | 2.18 0.41 -3.23 | 0.03 0.06 -0.03 | 0.02 0.00 | -1.66 -1.68", "O5 | 1.36 2.79 -2.46 | 0.00 -0.01 0.03 | 0.00 0.00 | -1.67 -1.67", "Si4 | -3.02 1.38 -1.89 | 0.02 0.01 0.02 | 0.00 0.00 | 3.35 3.35"]}, "curves_in_HSE06": {"columns": "x | Q in u½Å | the cell's energy in eV above its own minimum, of S_O–v_O(+1) | of S_O–v_O(0). Brackets mark a point that the curve leaves out, as one charge's electrons are changing their state there or before it, and a dash one that wasn't obtained.", "points": ["-2.05 | -3.89 | 2.600 | 6.188", "-1.49 | -2.84 | 1.396 | 4.265", "-0.97 | -1.84 | 0.594 | 2.742", "-0.46 | -0.87 | 0.136 | 1.561", "0.00 | 0.00 | 0.000 | 0.760", "0.25 | 0.48 | 0.041 | 0.436", "0.50 | 0.95 | 0.167 | 0.198", "0.75 | 1.43 | 0.378 | 0.050", "1.00 | 1.90 | 0.670 | 0.000", "1.42 | 2.70 | 1.294 | 0.150", "1.83 | 3.49 | (2.045) | 0.613", "2.25 | 4.27 | – | 1.413", "2.67 | 5.07 | – | 2.613"]}, "host_crystal": {"primitive_cell_Å": ["4.9192 0.0000 0.0000", "-2.4596 4.2602 0.0000", "0.0000 0.0000 5.4160"], "supercell_matrix": [[-2, 1, 0], [-2, -3, 0], [2, 1, 2]], "nearest_image_Å": 13, "means_over_directions_in_r²SCAN": {"optical_permittivity": 2.4, "static_permittivity": 4.5, "mean_longitudinal_optical_phonon_meV": 124}, "masses_of_one_band_and_valley_in_HSE06": {"electron": {"density_of_states": 0.49, "harmonic_mean": 0.49}, "hole": {"density_of_states": 4.2, "harmonic_mean": 3.0}}}, "notes_on_the_results": {"notes_with_values_in_HSE06_unless_they_name_another_method": ["This S_O–v_O(+1) lies 0.09 eV above the lowest that was found at that charge, and so is metastable. The level between the two charges' lowest states is at 1.74 eV from the valence band's edge.", "S_O–v_O(+1) is never the lowest charge if another defect of the same atoms counts at +2 (a negative U), by at least 0.96 eV: +2 and 0 are equal at 2.70 eV from the valence band's edge.", "A level that involves a strongly relaxed state can depend on the cell. "]}, "run_times": ["HSE06 relaxation and search for lower electronic states in our DFT code, 4 runs (143 atoms): 14 to 21 s each on one H200.", "HSE06 in our DFT code: both charges' relaxations, the points of both curves, and the searches for lower electronic states (143 atoms): 101 s on one H200.", "HSE06 relaxation of the perfect supercell, and band edges in the primitive cell, in our DFT code (144 atoms): 15 s on one H200.", "HSE06 electron–phonon couplings with the band edges in our DFT code (143 atoms): 94 s on one H200.", "DD-r²SCAN in our DFT code: both charges' relaxations, the points of both curves, and the searches for lower electronic states (143 atoms): 168 s on one H200.", "DD-r²SCAN relaxation of the perfect supercell, and band edges in the primitive cell, in our DFT code (144 atoms): 14 s on one H200.", "HISS in our DFT code: both charges' relaxations, the points of both curves, and the searches for lower electronic states (143 atoms): 145 s on one H200.", "HISS relaxation of the perfect supercell, and band edges in the primitive cell, in our DFT code (144 atoms): 24 s on one H200.", "r²SCAN in our DFT code: both charges' relaxations, the points of both curves, and the searches for lower electronic states (143 atoms): 516 s on 32 vCPUs (Intel Xeon).", "r²SCAN relaxation of the perfect supercell, and band edges in the primitive cell, in our DFT code (144 atoms): 10 s on 32 vCPUs (AMD EPYC)."]}